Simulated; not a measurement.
{"material": "amorphous Al₀.₇Hf₀.₃O₁N₀.₄₃ on GaN", "family": "amorphous insulators on GaN and silicon carbide", "design": {"channel": "GaN", "host": "Al", "guest": "Hf", "share": 0.3, "nitrogen": 0.3}, "what": "one cell of amorphous Al₀.₇Hf₀.₃O₁N₀.₄₃", "formula": "Al35Hf15N21O51", "method": "Quenched from the melt with the learned potential PET-MAD, which also gave the vibrations, and relaxed with its cell in r²SCAN (our DFT code). The gap with vibrations is from one snapshot, so its difference from the gap at rest is noisy. A gap is at Γ. It passes over one filled level for every 20 anions, and up to as many empty ones that are spread over fewer than ten atoms. Our DFT code is version 0.2.0, and VASP is version 6.6.1, in our patched build r10. PET-MAD gives forces in two ways, as the gradient of its energy and by a quicker direct prediction, which needn't agree with it. This cell was quenched with the gradient, and the glasses in the method's own check against measurements with the direct forces. The optical permittivity is from r²SCAN in VASP.", "check_against_measurements": {"summary": "Barriers for holes were compared with 18 photoemission values from three groups, mostly of simple oxides on GaN. A change of insulator within one group's values was 0.63 eV off, against 1.03 eV for predicting no change, but among the metal oxides alone it was hardly better than predicting no change. Barriers for electrons failed the same check (1.6 eV off, no better than no change), and oxynitrides, the interface's own dipole and the other properties are unchecked.", "properties": {"barrier for holes": {"bar": "missed, with an error in a change of 0.63 eV, where 0.5 was allowed and predicting no change gives 1.03", "least_change_taken_as_resolved": "0.65 eV"}}, "failed": {"barrier for electrons": "an error in a change of 1.63 eV, against a bar of 0.50 and 1.60 for predicting no change"}}, "known_limit": "Against 12 measured cases on GaN and SiC, ten of this method's conduction edges were within about 0.8 eV, as often high as low. MgO's was about 3 eV too low, and that of an oxide of Al and Ti 1.5 eV too high. So a change in the barrier for electrons between insulators was no better than predicting none.", "caveats": ["By our own rule, a cell is partly crystallised if its cations' strongest Bragg peak is over half a perfect crystal's. Glassy ones have 0.15 to 0.4 of it, and some lie between.", "The hybrid's gaps of these glasses can miss those of real films by about 2 eV either way. Silica's is 9.9 eV against a measured 8.9 (Afanas'ev and Stesmans, 2000), and MgO's barriers on GaN are 2.3 eV for holes and 0.1 for electrons, against a measured 1.2 and 2.8 (Supardan and colleagues, 2019)."], "quench_ps": 14.1, "partly_crystallised": false, "density_g_cm3": 5.596, "optical_permittivity_zz": 3.867, "gap_ev": {"r2scan": 3.664, "hse06": 4.514, "dielectric_dependent_pbe0": 5.33, "dielectric_dependent_pbe0_with_vibrations": 5.233}, "cations": {"Al": {"anions_around": 4.486, "median_bond_angstrom": 1.851}, "Hf": {"anions_around": 6.0, "median_bond_angstrom": 2.124}}, "largest_force_left_ev_angstrom": 0.03, "structure_from_learned_potential": {"lattice_angstrom": [[11.219, 0.0, 0.0], [0.0, 11.219, 0.0], [0.0, 0.0, 11.219]], "sites_fractional": [["Hf", 0.9677, 0.5131, 0.2143], ["O", 0.879, 0.9707, 0.5536], ["N", 0.0732, 0.4553, 0.6329], ["O", 0.3429, 0.8601, 0.6195], ["N", 0.1257, 0.4415, 0.1478], ["O", 0.2648, 0.4936, 0.9143], ["O", 0.052, 0.7443, 0.7295], ["Hf", 0.3216, 0.7879, 0.0517], ["N", 0.9142, 0.174, 0.8943], ["O", 0.7573, 0.1309, 0.7135], ["O", 0.3301, 0.4106, 0.5546], ["N", 0.4497, 0.9226, 0.9553], ["N", 0.7926, 0.5876, 0.8438], ["N", 0.5012, 0.99, 0.7147], ["Al", 0.5079, 0.8959, 0.5803], ["O", 0.1226, 0.9151, 0.6106], ["Al", 0.526, 0.0418, 0.3755], ["Al", 0.3018, 0.5691, 0.5147], ["Hf", 0.2664, 0.516, 0.2479], ["Hf", 0.9667, 0.5748, 0.726], ["O", 0.2818, 0.3099, 0.2874], ["Al", 0.2727, 0.1986, 0.4311], ["Hf", 0.3916, 0.6121, 0.8202], ["Al", 0.2215, 0.9824, 0.249], ["Al", 0.6502, 0.1713, 0.6044], ["Hf", 0.7944, 0.7331, 0.466], ["Al", 0.4229, 0.1396, 0.6941], ["O", 0.4557, 0.9062, 0.4232], ["N", 0.4533, 0.1728, 0.8743], ["Al", 0.2017, 0.35, 0.6196], ["Al", 0.5435, 0.0292, 0.8637], ["Al", 0.0998, 0.7451, 0.8865], ["O", 0.8661, 0.4104, 0.0889], ["O", 0.6232, 0.5158, 0.6964], ["Hf", 0.7466, 0.3871, 0.41], ["Hf", 0.8365, 0.9371, 0.9243], ["Al", 0.9701, 0.0675, 0.1887], ["N", 0.0349, 0.5905, 0.904], ["O", 0.7034, 0.8169, 0.8821], ["O", 0.4247, 0.4181, 0.7937], ["Al", 0.65, 0.175, 0.1727], ["N", 0.3446, 0.8854, 0.1997], ["Al", 0.1263, 0.4843, 0.9859], ["N", 0.869, 0.9562, 0.1083], ["Hf", 0.0088, 0.291, 0.7774], ["O", 0.6864, 0.0462, 0.9221], ["Al", 0.8845, 0.6354, 0.9675], ["N", 0.9239, 0.4313, 0.3677], ["O", 0.7984, 0.8713, 0.3397], ["N", 0.5512, 0.4285, 0.4479], ["Al", 0.7318, 0.9186, 0.1977], ["Al", 0.484, 0.4172, 0.6213], ["O", 0.836, 0.7357, 0.651], ["Al", 0.9392, 0.2759, 0.0264], ["Al", 0.8948, 0.0642, 0.6842], ["N", 0.2667, 0.7522, 0.8255], ["O", 0.0317, 0.2025, 0.1315], ["O", 0.6904, 0.3177, 0.8393], ["O", 0.6174, 0.0386, 0.5111], ["Al", 0.507, 0.5235, 0.0673], ["O", 0.5595, 0.3939, 0.995], ["O", 0.9412, 0.7886, 0.9512], ["Al", 0.2435, 0.9642, 0.5142], ["Al", 0.3614, 0.7999, 0.34], ["O", 0.1417, 0.8137, 0.0268], ["O", 0.05, 0.3545, 0.9395], ["O", 0.5135, 0.7463, 0.7854], ["O", 0.4295, 0.4627, 0.1904], ["Al", 0.1139, 0.7086, 0.4199], ["Al", 0.756, 0.1843, 0.8846], ["O", 0.2185, 0.0584, 0.3845], ["O", 0.8753, 0.4037, 0.721], ["O", 0.2168, 0.835, 0.3999], ["O", 0.9237, 0.9372, 0.7689], ["O", 0.4284, 0.5896, 0.6189], ["Hf", 0.3761, 0.1086, 0.0364], ["O", 0.164, 0.5318, 0.4038], ["O", 0.2696, 0.6452, 0.1379], ["Al", 0.5338, 0.3139, 0.8511], ["O", 0.901, 0.1239, 0.3133], ["Al", 0.2955, 0.3402, 0.8738], ["O", 0.9761, 0.7501, 0.4881], ["O", 0.4938, 0.181, 0.1426], ["Hf", 0.6805, 0.6952, 0.7392], ["O", 0.7548, 0.5613, 0.4905], ["O", 0.2542, 0.0122, 0.8163], ["O", 0.6623, 0.6821, 0.3291], ["Hf", 0.9971, 0.8061, 0.139], ["N", 0.4652, 0.6603, 0.9903], ["Al", 0.3677, 0.9004, 0.7925], ["O", 0.6534, 0.5408, 0.1241], ["N", 0.2011, 0.2706, 0.7614], ["Al", 0.9703, 0.8486, 0.6298], ["N", 0.6628, 0.3239, 0.2515], ["Al", 0.2049, 0.7842, 0.6689], ["O", 0.619, 0.7686, 0.5594], ["O", 0.0523, 0.6835, 0.2692], ["N", 0.8676, 0.658, 0.1319], ["O", 0.6514, 0.8068, 0.1147], ["N", 0.6537, 0.0434, 0.2685], ["O", 0.1957, 0.673, 0.5616], ["O", 0.0291, 0.1412, 0.6732], ["O", 0.0698, 0.9496, 0.2239], ["Al", 0.7104, 0.6717, 0.1792], ["Al", 0.7399, 0.4492, 0.7787], ["Al", 0.055, 0.4216, 0.4657], ["Al", 0.1863, 0.2659, 0.1509], ["O", 0.7383, 0.2281, 0.0514], ["Al", 0.7026, 0.3873, 0.0951], ["O", 0.7513, 0.2266, 0.4911], ["N", 0.3854, 0.6391, 0.38], ["Hf", 0.5495, 0.6099, 0.4572], ["O", 0.2386, 0.1076, 0.1531], ["O", 0.1448, 0.2892, 0.481], ["Hf", 0.7908, 0.0481, 0.4143], ["Hf", 0.483, 0.329, 0.3031], ["Al", 0.5657, 0.7955, 0.9671], ["O", 0.4394, 0.1732, 0.3878], ["N", 0.2956, 0.115, 0.5873], ["Al", 0.1851, 0.1068, 0.7115], ["N", 0.5298, 0.2615, 0.6583], ["O", 0.2806, 0.2711, 0.0163]]}, "structure_after_r2scan": {"lattice_angstrom": [[11.341, -0.045, -0.148], [-0.045, 11.078, -0.082], [-0.148, -0.082, 11.179]], "sites_fractional": [["Hf", 0.97, 0.5125, 0.2124], ["O", 0.8775, 0.9714, 0.5572], ["N", 0.0719, 0.4496, 0.6345], ["O", 0.3399, 0.861, 0.6224], ["N", 0.1254, 0.4394, 0.1475], ["O", 0.2648, 0.4941, 0.9119], ["O", 0.0533, 0.7461, 0.7303], ["Hf", 0.3223, 0.7849, 0.0513], ["N", 0.9129, 0.1691, 0.8927], ["O", 0.7559, 0.1329, 0.7132], ["O", 0.3288, 0.4077, 0.5546], ["N", 0.4511, 0.925, 0.9556], ["N", 0.7988, 0.5884, 0.8361], ["N", 0.4992, 0.9918, 0.7158], ["Al", 0.5089, 0.898, 0.5809], ["O", 0.1229, 0.919, 0.613], ["Al", 0.5257, 0.0391, 0.3742], ["Al", 0.3011, 0.568, 0.5152], ["Hf", 0.2697, 0.5151, 0.2487], ["Hf", 0.9662, 0.5752, 0.7237], ["O", 0.2846, 0.31, 0.2867], ["Al", 0.2756, 0.2005, 0.4309], ["Hf", 0.3911, 0.6113, 0.8199], ["Al", 0.2225, 0.9846, 0.2441], ["Al", 0.6491, 0.1733, 0.6042], ["Hf", 0.7949, 0.7335, 0.4676], ["Al", 0.4234, 0.1419, 0.6938], ["O", 0.454, 0.9044, 0.4253], ["N", 0.4501, 0.1773, 0.8719], ["Al", 0.2019, 0.345, 0.6178], ["Al", 0.5421, 0.0328, 0.8657], ["Al", 0.1004, 0.7471, 0.8881], ["O", 0.8665, 0.4075, 0.0846], ["O", 0.6225, 0.5143, 0.6944], ["Hf", 0.7458, 0.3901, 0.4093], ["Hf", 0.838, 0.9406, 0.9264], ["Al", 0.9688, 0.0699, 0.1959], ["N", 0.0357, 0.5907, 0.9039], ["O", 0.7062, 0.8144, 0.8861], ["O", 0.4242, 0.4207, 0.7925], ["Al", 0.6471, 0.174, 0.1708], ["N", 0.3425, 0.8838, 0.2015], ["Al", 0.1299, 0.4847, 0.9856], ["N", 0.8675, 0.9582, 0.1123], ["Hf", 0.0128, 0.2942, 0.7733], ["O", 0.6865, 0.0451, 0.9178], ["Al", 0.8864, 0.6364, 0.9653], ["N", 0.9216, 0.4349, 0.3653], ["O", 0.7964, 0.8709, 0.3408], ["N", 0.5509, 0.4276, 0.4471], ["Al", 0.7321, 0.9196, 0.1981], ["Al", 0.4852, 0.4197, 0.6198], ["O", 0.8351, 0.7413, 0.6514], ["Al", 0.9435, 0.2742, 0.0239], ["Al", 0.8929, 0.0667, 0.6928], ["N", 0.2673, 0.7534, 0.8287], ["O", 0.0312, 0.2022, 0.1346], ["O", 0.6929, 0.3224, 0.8436], ["O", 0.6168, 0.0368, 0.5125], ["Al", 0.5076, 0.5207, 0.0675], ["O", 0.5565, 0.3899, 0.9942], ["O", 0.9436, 0.7916, 0.952], ["Al", 0.2423, 0.9644, 0.5144], ["Al", 0.3556, 0.7997, 0.3419], ["O", 0.1437, 0.8157, 0.0295], ["O", 0.0504, 0.3531, 0.9389], ["O", 0.5168, 0.7431, 0.7913], ["O", 0.43, 0.4626, 0.1892], ["Al", 0.1126, 0.7057, 0.4223], ["Al", 0.7558, 0.1854, 0.884], ["O", 0.2238, 0.0574, 0.3824], ["O", 0.875, 0.401, 0.7149], ["O", 0.2153, 0.832, 0.404], ["O", 0.925, 0.9371, 0.7722], ["O", 0.4298, 0.5902, 0.617], ["Hf", 0.3716, 0.108, 0.0292], ["O", 0.1626, 0.5301, 0.4028], ["O", 0.2684, 0.6402, 0.1329], ["Al", 0.5362, 0.3165, 0.8458], ["O", 0.9024, 0.1244, 0.3214], ["Al", 0.3007, 0.3395, 0.8739], ["O", 0.9762, 0.7467, 0.4904], ["O", 0.4916, 0.177, 0.1413], ["Hf", 0.6814, 0.6969, 0.7384], ["O", 0.7547, 0.5613, 0.4964], ["O", 0.2547, 0.0143, 0.8218], ["O", 0.6628, 0.6754, 0.3285], ["Hf", 0.9991, 0.8075, 0.1393], ["N", 0.4646, 0.6593, 0.9918], ["Al", 0.3671, 0.9026, 0.7933], ["O", 0.6559, 0.5394, 0.1195], ["N", 0.2004, 0.2708, 0.7619], ["Al", 0.9701, 0.8514, 0.6322], ["N", 0.6619, 0.3257, 0.2499], ["Al", 0.2035, 0.7853, 0.6711], ["O", 0.6173, 0.7696, 0.5619], ["O", 0.0545, 0.6844, 0.2683], ["N", 0.8678, 0.6593, 0.1305], ["O", 0.6502, 0.8059, 0.1155], ["N", 0.6529, 0.0439, 0.2702], ["O", 0.195, 0.6695, 0.5655], ["O", 0.028, 0.1399, 0.674], ["O", 0.0705, 0.9531, 0.2263], ["Al", 0.7126, 0.6715, 0.1782], ["Al", 0.7425, 0.4479, 0.7719], ["Al", 0.054, 0.4193, 0.4639], ["Al", 0.1863, 0.2658, 0.1482], ["O", 0.7337, 0.2244, 0.051], ["Al", 0.7033, 0.3849, 0.091], ["O", 0.7477, 0.23, 0.4922], ["N", 0.381, 0.6374, 0.38], ["Hf", 0.5476, 0.6111, 0.4555], ["O", 0.2383, 0.1069, 0.1464], ["O", 0.1446, 0.2875, 0.4757], ["Hf", 0.7901, 0.0509, 0.4183], ["Hf", 0.4839, 0.3261, 0.2992], ["Al", 0.5652, 0.7943, 0.9636], ["O", 0.4407, 0.1721, 0.3889], ["N", 0.2935, 0.1178, 0.5893], ["Al", 0.1839, 0.1041, 0.712], ["N", 0.5317, 0.2639, 0.6615], ["O", 0.2795, 0.2731, 0.0157]]}, "run_times": ["r²SCAN and HSE06 on the channel's crystal in our DFT code (4 atoms): 11 s on 16 vCPUs (Intel Xeon).", "melt and quench of the insulator on the channel with PET-MAD, 10 runs (305 atoms): 1,012 to 1,659 s each on 16 vCPUs (AMD EPYC, Intel Xeon).", "r²SCAN relaxation of the stack in our DFT code, 10 runs (395 atoms): 404 to 1,120 s each on 16 vCPUs (Intel Xeon).", "melt, quench and vibrations of the glass with PET-MAD, on its energy's gradient, 6 runs (122 atoms): 3,407 to 4,444 s each on 4 vCPUs (AMD EPYC).", "r²SCAN relaxation of the glass in our DFT code, 6 runs (122 atoms): 259 to 600 s each on 16 vCPUs (AMD EPYC, Intel Xeon).", "levels of the glass in our DFT code, once with HSE06 and twice with dielectric-dependent PBE0, 6 runs (122 atoms): 296 to 599 s each on 16 vCPUs (AMD EPYC, Intel Xeon)."]}